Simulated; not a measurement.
{"formula": "Ag2CdSiSe3S", "space_group": "Cm", "property": "spin–orbit splittings at the band edges", "method": {"name": "r²SCAN with spin–orbit coupling", "program": "dft", "known_error": "In our tests on 11 semiconductors with no atom heavier than tellurium, r²SCAN's split-off energies were typically 5% under the measured ones (in Carrier and Wei, arXiv:cond-mat/0403409), while its gaps are usually too narrow, and its spin splittings have had only one test against measurement (Sakano et al., arXiv:1205.3005)."}, "notes": ["The bands, and so the gap, were made self-consistent with spin–orbit coupling, with no atom moved.", "Coordinates of k are in the reciprocal axes of the conventional cell.", "The remaining notes are on the crystal's structure and ground state.", "r²SCAN+rVV10 puts Cu's and Ag's filled d levels too high, so such a compound's gap is typically 0.6 to 1.1 eV too narrow, and can close."], "values": {"r²SCAN_gap_without_the_coupling_eV": 0.94, "r²SCAN_gap_with_the_coupling_eV": 0.92, "valence_top_at": "near k = (0.99, 0, −0.41)", "conduction_bottom_at": "near k = (0, 0.01, 0)", "valence_spin_splitting_meV": 25, "valence_spin_splitting_coefficient_α_eV_Å": 0.16, "conduction_spin_splitting_meV": 1, "conduction_spin_splitting_coefficient_α_eV_Å": 0.13}, "structure": {"cell": {"a": 8.05, "b": 8.15, "c": 7.134, "beta": 123.7}, "sites": [["Ag", "4b", 0, 0.2306, 0], ["Cd", "2a", 0.5129, 0, 0.4841], ["Si", "2a", 1.0122, 0, 0.4836], ["Se", "2a", 0.671, 0, 0.2409], ["Se", "4b", 0.1158, 0.222, 0.7178], ["S", "2a", 0.1263, 0, 0.2756]], "relaxed_in": "r²SCAN+rVV10", "starting_structure": "a calculated one from the Open Quantum Materials Database"}, "ground_state": {"method": "r²SCAN+rVV10", "program": "dft", "energy_above_hull_meV_per_atom": 43, "magnetic_order": "none"}, "notes_on_the_results": {"notes": ["Without the coupling, neither edge is a threefold level that lies clear of the other bands, so no split-off energy is given.", "Spins at the valence edge: the band's two branches lie 25 meV apart. The edge lies 0.094 Å⁻¹ from the zone-boundary point k = (1, 0, −0.5), where time reversal makes them meet, and 9.3 meV higher than the band there. Near that point they part by 2αk, with a linear coefficient α of 0.16 eV Å roughly along [1 0 2] and next to nothing across it. The spins keep mostly to one axis, along [0 1 0]. Their component along it makes up 92% of their squared length, with each direction of k weighted by its splitting squared. By the same measure, Rashba's pattern makes up 64%.", "Spins at the conduction edge: the band's two branches lie 1.0 meV apart. The edge lies 0.004 Å⁻¹ from Γ, where time reversal makes them meet, and under 1 meV lower than the band there. Near Γ they part by 2αk, with a linear coefficient α of 0.13 eV Å along [0 1 0], 0.07 roughly along [0 0 1], and next to nothing at right angles to both. The spins mix Rashba's pattern with Dresselhaus's. Their component along any one axis makes up at most 78% of their squared length, with each direction of k weighted by its splitting squared. By the same measure, Rashba's pattern makes up 40%."]}, "run_times": {"this_property": ["r²SCAN single point, 2 runs (8 atoms): 15 s (60 k-points) and 39 s (200 k-points) on 4 vCPUs (Intel Xeon).", "r²SCAN single point with band energies (8 atoms, 128 k-points, bands at 173 k-points): 18 s on 16 vCPUs (AMD EPYC).", "r²SCAN single point with band energies (8 atoms, 128 k-points, bands at 10 k-points): 22 s on 4 vCPUs (AMD EPYC).", "r²SCAN+SOC single point with band energies (8 atoms, 75 k-points, with a search for the band edges over many further k-points): 2.2 min on 16 vCPUs (AMD EPYC).", "Together these used 45 vCPU-minutes."]}}